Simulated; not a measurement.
{"formula": "CaMg7Ni5", "space_group": "Imm2", "property": "relaxed structure and formation energy", "method": {"name": "r²SCAN", "program": "dft", "known_error": "On alloys and other crystals with few anions or none in our tests, it missed measured formation enthalpies by 0.05 eV per atom and volumes by 1.5% on average. Its competing phases and elements may have used any of our builds. Put on one zero, their energies agreed within 0.13 meV per atom in nine of ten, but about one magnetic run in fifty ended in another state."}, "notes": ["A learned potential took the relaxation's first steps, and DFT finished it. No distortion of lower symmetry was looked for, except any that an order of spins or orbitals brings, so the crystal may be unstable against one.", "The hull is built from a list of measured and predicted phases of these elements, in the same method. Most of those were relaxed by a learned potential and then loosely by DFT, which in a few left the potential's cell as it was.", "In our tests the cohesive energies of 22 transition metals missed by 0.4 eV per atom on average, and a compound carries its elements' errors in proportion.", "The states at the Fermi level are averaged over about 0.1 eV.", "A label such as Mg1 counts that element's sites, in the structure's order.", "The formation energy is relative to fcc Ca, hcp Mg and ferromagnetic fcc Ni.", "Our list of phases has no other structure of this formula, so none was compared."], "values": {"formation_energy_eV_per_atom": -0.069, "energy_above_hull_meV_per_atom": 72, "cohesive_energy_eV_per_atom": 2.94, "band_gap_eV": 0.0, "states_at_fermi_level_per_eV_per_atom": 0.5, "unenhanced_sommerfeld_coefficient_mJ_per_K2_per_mol_of_atoms": 1.19, "density_g_per_cm3": 3.89, "volume_Å3_per_atom": 16.53, "magnetic_order": "none", "dimensions_of_bonding": 3, "is_polar": true, "nearest_neighbours_Å": {"Ni–Ni": 2.55, "Mg–Ni": 2.57, "Ca–Mg": 2.89}, "neighbours": {"Ca": "10 Mg at 2.89 to 3.50 Å and 6 Ni (2 at 3.23 and 4 at 3.24 Å)", "Mg1": "6 Ni (4 at 2.68 and 2 at 2.83 Å), 1 Ca at 2.89 Å and 7 Mg (1 at 2.99, 2 at 3.05 and 4 at 3.25 Å)", "Mg2": "4 Ni at 2.77 Å, 9 Mg (5 at 2.77 to 3.04 and 4 at 3.47 Å) and 1 Ca at 3.17 Å", "Mg3": "4 Ni at 2.65 Å, 6 Mg (2 at 2.77, 2 at 2.86 and 2 at 2.97 Å) and 2 Ca at 3.50 Å [distorted icosahedron]", "Mg4": "5 Ni (2 at 2.57, 1 at 2.72 and 2 at 2.74 Å), 5 Mg at 2.86 to 3.05 Å and 2 Ca at 3.22 Å", "Mg5": "5 Ni (2 at 2.64, 1 at 2.70 and 2 at 2.85 Å), 8 Mg at 2.87 to 3.47 Å and 1 Ca at 3.09 Å", "Ni1": "4 Ni at 2.58 Å, 6 Mg (2 at 2.70, 2 at 2.72 and 2 at 2.83 Å) and 2 Ca at 3.23 Å [distorted icosahedron]", "Ni2": "3 Ni (1 at 2.55, 1 at 2.58 and 1 at 2.72 Å), 7 Mg at 2.57 to 2.85 Å and 1 Ca at 3.24 Å"}, "lowest_mixture_of_other_formulas": [{"formula": "Mg2Ni", "space_group": "P6_222", "share_of_atoms": 0.385, "formation_energy_eV_per_atom": -0.123, "structure_is_from": "the Materials Project"}, {"formula": "MgNi2", "space_group": "P6_3/mmc", "share_of_atoms": 0.385, "formation_energy_eV_per_atom": -0.167, "structure_is_from": "the Materials Project"}, {"formula": "CaMg2", "space_group": "P6_3/mmc", "share_of_atoms": 0.231, "formation_energy_eV_per_atom": -0.131, "structure_is_from": "the Materials Project"}], "energy_above_that_mixture_meV_per_atom": 72}, "structure": {"cell": {"a": 5.268, "b": 9.012, "c": 9.054}, "sites": [["Ca", "2a", 0, 0, 0], ["Mg", "2a", 0, 0, 0.3197], ["Mg", "2a", 0, 0, 0.6499], ["Mg", "2b", 0, 0.5, 0.245], ["Mg", "4d", 0, 0.2945, 0.4851], ["Mg", "4d", 0, 0.3405, 0.9581], ["Ni", "2b", 0, 0.5, 0.7056], ["Ni", "8e", 0.2421, 0.243, 0.2227]], "relaxed_in": "r²SCAN", "before_relaxation": {"source": "a calculated one from the Alexandria database", "space_group": "Imm2", "cell": {"a": 5.294, "b": 9.104, "c": 9.125}, "sites": [["Ca", "2a", 0, 0, 0], ["Mg", "2a", 0, 0, 0.3205], ["Mg", "2a", 0, 0, 0.6504], ["Mg", "2b", 0, 0.5, 0.2483], ["Mg", "4d", 0, 0.2953, 0.4872], ["Mg", "4d", 0, 0.341, 0.9614], ["Ni", "2b", 0, 0.5, 0.7082], ["Ni", "8e", 0.2427, 0.2442, 0.2255]]}}, "notes_on_the_results": {"notes": ["No lower state came from starting with parallel or opposed spins."]}, "run_times": {"relaxation_and_ground_state": ["The learned potential PET-OMat, first guess at the structure, which DFT may not use (13 atoms): 7 s on 4 vCPUs (Intel Xeon).", "r²SCAN single point, 6 runs (13 atoms): from 17 s (160 k-points, light settings) to 37 s (160 k-points, spin-polarised, light settings) on 4 vCPUs (AMD EPYC), summing to 2.6 min.", "r²SCAN single point, 4 runs: from 15 s (13 atoms, 500 k-points) to 88 s (26 atoms, 96 k-points, spin-polarised, light settings) on 16 vCPUs, summing to 3.0 min.", "r²SCAN relaxation (13 atoms, 160 k-points, 4 steps): 14 s on 16 vCPUs (AMD EPYC).", "r²SCAN single point with band energies (13 atoms, 256 k-points, bands at 228 k-points): 32 s on 16 vCPUs (AMD EPYC).", "Together these used 72 vCPU-minutes."]}}